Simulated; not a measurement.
{"formula": "ZnF2", "space_group": "P4_2/mnm", "property": "the elastic constants, and the bulk, shear and Young's moduli, in a hybrid", "method": {"name": "small strains in a hybrid, starting from the crystal as relaxed in r²SCAN0", "program": "dft", "run_in": "r²SCAN0", "as_run": ["The DFT code strained the relaxed crystal in r²SCAN0. Its stresses are corrected for a coarse k-mesh by runs of r²SCAN."], "in_general": "The crystal is strained slightly along each independent direction, in the hybrid that relaxed it and its own magnetic order. Each cell's atoms are relaxed on a coarse k-mesh, and r²SCAN's change of stress on a fine one corrects for that, except in a magnetic or correlated insulator, or where a strain nearly closes r²SCAN's gap. The moduli are Hill's means at 0 K. The DFT code relaxes the crystal and each strained cell's atoms, and gives the stresses. Our own scripts combine them and fit the constants."}, "notes": ["The DFT code strained the relaxed crystal in r²SCAN0. Its stresses are corrected for a coarse k-mesh by runs of r²SCAN."], "caution": "Some of these results are doubtful; see the notes after them.", "values": {"bulk_modulus_in_GPa": 123, "shear_modulus_in_GPa": 41, "Young's_modulus_in_GPa": 111}, "structure": {"cell": {"a": 4.677, "c": 3.11}, "sites": [["Zn", "2a", 0, 0, 0], ["F", "4f", 0.3033, 0.3033, 0]], "relaxed_in": "r²SCAN0", "starting_structure": "a measured one from the Crystallography Open Database"}, "notes_on_the_results": {"notes": ["Elastic constants in GPa (atoms relaxed under strains of about 1%, x along a and y in the plane of a and b): C₁₁ = 142, C₁₂ = 110, C₁₃ = 100, C₃₃ = 218, C₄₄ = 41.3, C₆₆ = 91.4.", "A polycrystal, by Hill's mean: bulk modulus 123 GPa, shear modulus 41.2 GPa, Young's modulus 111 GPa, Poisson's ratio 0.35. The crystal is so anisotropic that the mean is only a rough guide, since Reuss's and Voigt's bounds put the shear modulus between 34.9 and 47.5 GPa.", "Held at the hybrid's lattice and not its own, and with its atoms relaxed, r²SCAN gives a bulk modulus of 123 GPa and a shear modulus of 29.1 GPa."]}, "run_times": {"this_calculation": ["r²SCAN relaxation in a fixed cell for the elastic constants, 5 runs (6 atoms, 250 k-points): from 6 s (3 steps) to 24 s (8 steps) on 4 vCPUs (AMD EPYC), summing to 65 s.", "r²SCAN0 relaxation in a fixed cell for the elastic constants, 4 runs (6 atoms, 54 k-points): from 21 s (3 steps) to 36 s (6 steps) on 16 vCPUs (AMD EPYC), summing to 1.7 min.", "r²SCAN single point for the elastic constants, 8 runs (6 atoms): from 1 s (54 k-points) to 3 s (250 k-points) on 4 vCPUs (AMD EPYC), summing to 17 s.", "Together these used 33 vCPU-minutes."]}}